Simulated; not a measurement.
{"formula": "Sr2(O2)F2", "space_group": "C2/m", "property": "Seebeck coefficient against doping and temperature", "of": {"carriers": "holes"}, "method": {"name": "Boltzmann equation at a constant relaxation time, on HSE06's bands with spin–orbit coupling, as our own script fitted them to its levels and r²SCAN's", "program": "The DFT code and BoltzTraP2 26.3.1", "known_error": "In our only tests with gaps over 1 eV in r²SCAN, on three oxides and TiCoSb, whose gaps reach 2.2 eV, it fell short of all 14 measured coefficients, typically by a third."}, "notes": ["BoltzTraP2 interpolated the bands from 623 k-points that symmetry leaves distinct, and misses further points near the edges by about 1 meV.", "Each mass is that of one parabolic band with as many holes and the same conductivity or Seebeck coefficient.", "While one sign of carrier conducts, the coefficient depends on how the relaxation time changes with energy, and not on its length. The second set of values has scattering in proportion to the density of states, which in doped crystals missed measurements by more, nearly always falling short, and sometimes had the wrong sign.", "Doping only moves the Fermi level in the static crystal's bands, which is crude at 10²¹ per cm³. Phonon drag and polarons are left out, and whether the crystal can be so doped or so heated isn't calculated.", "The remaining notes are on the crystal's structure and ground state.", "The gap in r²SCAN is typically 20 to 30% too narrow, by our tests."], "caution": "Some of these results are doubtful; see the notes after them.", "structure": {"cell": {"a": 6.43, "b": 4.43, "c": 6.546, "beta": 93.71}, "sites": [["Sr", "4i", 0.1983, 0, 0.7594], ["O", "4g", 0, 0.3318, 0], ["F", "4i", 0.1845, 0, 0.3753]], "relaxed_in": "r²SCAN", "starting_structure": "a calculated one from the Open Quantum Materials Database"}, "values": {"net_doping_per_cm3": [1e+18, 1e+19, 1e+20, 1e+21], "seebeck_coefficient_microvolt_per_K": {"300 K": [655, 457, 259, 72], "600 K": [717, 519, 320, 130], "900 K": [766, 568, 370, 180]}, "seebeck_coefficient_with_scattering_by_density_of_states_microvolt_per_K": {"300 K": [643, 444, 246, 52], "600 K": [690, 492, 293, 90], "900 K": [724, 525, 327, 127]}, "seebeck_coefficient_by_axis_microvolt_per_K": {"best conducting": {"300 K": [659, 461, 263, 79], "600 K": [724, 526, 328, 137], "900 K": [770, 572, 374, 182]}, "second": {"300 K": [649, 450, 252, 59], "600 K": [704, 506, 308, 115], "900 K": [758, 560, 362, 175]}, "third": {"300 K": [711, 513, 314, 100], "600 K": [797, 599, 401, 218], "900 K": [883, 684, 487, 298]}}, "conductivity_over_relaxation_time_1e18_per_ohm_m_s": {"300 K": [0.011, 0.11, 1.0, 9.3], "600 K": [0.0089, 0.089, 0.88, 7.6], "900 K": [0.007, 0.069, 0.69, 6.0]}, "conductivity_over_relaxation_time_by_axis_1e18_per_ohm_m_s": {"best conducting": {"300 K": [0.019, 0.19, 1.9, 18], "600 K": [0.017, 0.17, 1.7, 15], "900 K": [0.014, 0.14, 1.3, 12]}, "second": {"300 K": [0.012, 0.12, 1.2, 9.9], "600 K": [0.0097, 0.097, 0.95, 7.6], "900 K": [0.0072, 0.071, 0.7, 5.9]}, "third": {"300 K": [2.6e-05, 0.00026, 0.0028, 0.04], "600 K": [3.6e-05, 0.00036, 0.0037, 0.041], "900 K": [4.5e-05, 0.00045, 0.0046, 0.05]}}, "fermi_level_below_the_valence_band_top_eV": {"300 K": [-0.15, -0.09, -0.02, 0.08], "600 K": [-0.33, -0.21, -0.09, 0.06], "900 K": [-0.55, -0.37, -0.19, 0.01]}, "conductivity_mass_in_electron_masses": {"300 K": [2.7, 2.7, 2.7, 3.0], "600 K": [3.2, 3.2, 3.2, 3.7], "900 K": [4.1, 4.1, 4.1, 4.7]}, "seebeck_mass_in_electron_masses": {"300 K": [3.5, 3.5, 3.4, 2.5], "600 K": [2.8, 2.8, 2.8, 2.5], "900 K": [2.8, 2.8, 2.7, 2.7]}, "highest_power_factor_over_relaxation_time_1e10_W_per_m_K2_s": {"300 K": 8.4, "600 K": 14, "900 K": 20}, "doping_at_that_power_factor_per_cm3": {"300 K": 3e+20, "600 K": 5e+20, "900 K": 1e+21}, "seebeck_coefficient_at_that_power_factor_microvolt_per_K": {"300 K": 174, "600 K": 178, "900 K": 180}, "gap_of_these_bands_eV": 5.03}, "ground_state": {"method": "r²SCAN", "program": "dft", "energy_above_hull_meV_per_atom": 22, "magnetic_order": "none"}, "notes_on_the_results": {"notes": ["The bands are r²SCAN's, corrected by a fit to HSE06's own levels at 68 k-points. Near the edges the fit misses a point that is left out of it by about 3 meV, on average.", "The bands have a gap of 5.03 eV, against a gap of 3.51 eV in r²SCAN with spin–orbit coupling.", "Within 0.3 eV of their top, the valence bands have maxima at the zone-boundary point k = (1, 0, 0) (one valley) and at the zone-boundary point k = (1, 0, 0) (one valley, 0.29 eV lower). Here k is in the reciprocal axes of the conventional cell. Valleys with a barrier of under 15 meV between them count as one.", "The values without an axis are for grains of all orientations side by side. In so low a symmetry the axes are the conductivity's principal ones, which are found anew at each doping and temperature. It can conduct under 5% as well along the third as it does at best, so the coefficient there is of little use.", "The highest power factor is sought among the dopings of 10¹⁷ to 10²¹ per cm³ that give the coefficient the carriers' own sign, and leave the Fermi level within 0.5 eV of the gap. At 900 K it is still rising at one of those limits."]}, "run_times": {"this_property": ["r²SCAN+SOC single point with band energies, 4 runs (6 atoms, 100 k-points): from 15 s (bands at 149 k-points) to 19 s (bands at 267 k-points) on 16 vCPUs (Intel Xeon), summing to 65 s.", "r²SCAN+SOC single point with band energies, 3 runs (6 atoms, 100 k-points): from 7 s (bands at 9 k-points) to 16 s (bands at 16 k-points) on 4 vCPUs, summing to 31 s.", "Gaussian-process model of a hybrid's correction to the bands, 3 runs: 1 to 2 s each on 4 vCPUs (AMD EPYC), summing to 5 s.", "HSE06+SOC single point with band energies, 2 runs (6 atoms, 63 k-points, light settings): 34 s (bands at 20 k-points) and 38 s (bands at 28 k-points) on 16 vCPUs (Intel Xeon).", "BoltzTraP2, band interpolation and Boltzmann transport (6 atoms, 3 bands, 623 irreducible k-points): 9 s on 4 vCPUs (AMD EPYC).", "BoltzTraP2, band interpolation and search for valleys (6 atoms, 3 bands, 623 irreducible k-points): 7 s on 4 vCPUs (AMD EPYC).", "Together these used 40 vCPU-minutes."]}}